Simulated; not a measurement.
{"formula": "Mg4Sn3", "space_group": "Immm", "property": "orbital make-up of the electronic states", "method": {"name": "r²SCAN, with Löwdin's projections of the states", "program": "our DFT code", "known_error": "In our tests on 61 crystals, our DFT code and VASP agreed within 0.05 eV on a centre and 1 point on a share nine times in ten, but another choice of orbitals often changes a share by 10 to 60% of itself, and typically moves a centre by 0.1 eV, or by 0.3 for an early metal's d and 0.7 for a metal's p."}, "notes": ["Our DFT code projects the states on free atoms' orbitals, made orthogonal by Löwdin's method, and our own script averages over energy, so counts and shares are approximate.", "A shell's centre is the mean energy of the middle 80% of its filled states, over all its element's atoms, and its marks are the means around their 10% and 90% points. Its count includes its share of the bonds, so a formally empty shell has one too.", "Energies are from the Fermi level, and states are counted down to −17 eV. A shell may have gaps between its marks, so its centre is a mean and needn't be a level. Weight in a distant band can pull a mark far out, and the centre too.", "Densities of states are of both spins, and are converged to about 5%, except beside narrow peaks and in dips. Those at the Fermi level are averaged over about 0.1 eV, so beside a steep edge they take in its tail.", "These states are calculated without spin–orbit coupling, which would split Sn 5p.", "The remaining notes are on the crystal's structure and ground state.", "r²SCAN puts grey tin, the reference for Sn, about 0.1 eV per atom too far below white tin, the metal (against the real difference in Mehl et al., arXiv:2010.07168). So a metal's formation energy can be about 0.1 eV too high for each Sn atom, as our fit to measured intermetallics also finds, with a wide scatter. That changes its energy above the hull only where elemental Sn is a competing phase."], "caution": "Some of these results are doubtful; see the notes after them.", "structure": {"cell": {"a": 3.349, "b": 4.308, "c": 22.568}, "sites": [["Mg", "4i", 0, 0, 0.2875], ["Mg", "4i", 0, 0, 0.428], ["Sn", "2a", 0, 0, 0], ["Sn", "4i", 0, 0, 0.1494]], "relaxed_in": "r²SCAN", "starting_structure": "a calculated one from the Alexandria database"}, "values": {"filled_shells": {"Sn 5s": {"electrons_per_atom": 1.8, "centre_eV": -7.25, "lower_mark_eV": -9.6, "upper_mark_eV": -2.3}, "Sn 5p": {"electrons_per_atom": 3.5, "centre_eV": -2.98, "lower_mark_eV": -6.4, "upper_mark_eV": -0.7}}, "states_at_the_fermi_level_per_eV_per_atom": 0.35, "mean_states_per_eV_per_atom_in_ranges_from_the_fermi_level": {"−1.5 to 0 eV": 0.37, "−0.3 to 0 eV": 0.37, "0 to 0.3 eV": 0.37, "0 to 1.5 eV": 0.42}, "shares_at_the_fermi_level_percent": {"Sn 5p": 51, "Sn 5s": 7, "the rest": 42}, "states_at_the_fermi_level_per_eV_per_atom_of_its_element": {"Sn 5s": 0.057, "Sn 5p": 0.42}}, "ground_state": {"method": "r²SCAN", "program": "our DFT code", "energy_above_hull_meV_per_atom": 138, "magnetic_order": "none"}, "notes_on_the_results": {"notes": ["Within 1.5 eV of the Fermi level the density of states, per eV and atom and averaged over about 0.1 eV, is highest (0.45) at +0.70 eV. Within 1.5 eV of the Fermi level it is lowest (0.34) at −1.40 eV.", "The rest of the states lies in shells that aren't named, such as most elements' outer s, or in no orbital, as between the atoms. At the Fermi level it is so large that the named shells are a poor description. Most metals' empty p shells aren't projected on, so their neighbours' counts and shares take in part of that weight."]}, "run_times": {"this_property": ["Our DFT code, r²SCAN single point with density of states (7 atoms, 11×11×11 k-mesh, 20×20×20 k-mesh for the density of states): 41 s on 16 vCPUs (AMD EPYC)."]}}